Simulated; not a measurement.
{"film": "amorphous In–Zn oxide (In:Zn = 1:1)", "defect": "an oxygen vacancy", "method": "Plane-wave PAW DFT in VASP 6.6.1, with the potentials In_d, Ga_d_GW, Zn, O and H, at 450 eV, in a periodic amorphous cell of about 72 metal atoms, made self-consistent at the one k-point (¼, ¼, ¼). Each run begins with a rough one in PBEsol, which in a charged cell gives a BRMIX warning, as it starts from neutral atoms. Every run is a single point at a structure that r²SCAN relaxed in our DFT code, in a cell that a learned potential had quenched. A defect's structure is a minimum from a search about one site. It needn't be the lowest there, nor its charge the stable one. The cell has one defect for about 100 O, and a uniform background cancels any charge. Its O are matched to the perfect film's by the least movement, which also names any vacant site, and a distance from the defect is from the nearest of that site and its H. The O K edge is the absorption of X-rays by one O's 1s electron, in the dipole approximation, as the mean of three polarisations. The cell is made self-consistent, without spin, with a whole 1s electron or half of one taken from that O and from the cell, in the meta-GGA r²SCAN or LAK. With that density held, the empty levels are found at four special k-points. A line's energy is its level, plus the cost in total energy of the whole hole in the same functional, plus one constant for each method, which puts crystalline ZnO's highest peak at 537.6 eV, the median of seven published spectra, which span 1.1 eV. Lines are Gaussians, 1 eV wide at half height, and there are no vibrations or excitations of a second electron. Everything is for 528 to 548 eV. The edge is where the cross-section first reaches 0.25 Mb, the mean energy is weighted by it, and a peak is a maximum that stands out by 3% of the highest. An initial-state shift is the depth of r²SCAN's 1s level with no hole, less the mean in the perfect cell. For that, the levels of the half of the atoms that lie furthest from the defect are aligned with the perfect cell's. The O is the hydroxyl's, or at a vacancy the one within 4 Å whose level the vacancy changes most, up or down. It's compared with the O at the same site of the perfect film. A film's spectrum would be the mean over all its O. In, Ga and Zn count as bonded to O within 2.65, 2.35 and 2.5 Å, and to H within 2.45, 2.2 and 2.25, and H to O within 1.3.", "film's_making": "The film is modelled by 7 cubic, periodic and stoichiometric cells of 162 atoms, with no surface and no hydrogen of their own. A learned potential cooled each from a melt, at 10 K/ps from 1,900 to 700 K, at no pressure. 5 more of this film's cells were dropped for beginning to crystallise. r²SCAN relaxed the cells to zero pressure, though a cube keeps a shear stress of about 1 GPa, and aged them: it put a vacancy (neutral, and +2) or a proton at each O, or a hydride beside each metal atom, relaxed, undid that and relaxed again, and kept any form that was over 0.04 eV lower with no O–O or metal–metal bond. A wider search can still find lower ones. A sputtered or ALD film isn't made so, and its structure may differ.", "known_errors": "At three sites in r²SCAN with a whole hole, a 3×3×3 mesh in place of the four k-points changed the cross-section by 1% on average, and moved the edge and peaks by at most 0.1 eV, though a faint peak can come or go. No larger cell was tried, and no second code has repeated a spectrum.", "lab_check": "Six measured peaks of crystalline β-Ga₂O₃, In₂O₃ and Mg(OH)₂ were compared with our nearest ones. On the scale that we had fixed beforehand, from the highest peaks of ZnO and MgO, r²SCAN's with a whole hole were 1.0 eV off on average, or 30% of the peaks' spacing, which misses our bar of 15%. That matched different peaks of MgO, so after seeing the spectra we set the scale here on ZnO alone. On it the miss is 0.5 eV (15%) with a whole hole in either functional, which is no fresh test. Half a hole does as well on the oxides, but gives no separate first peak in the hydroxide. The heights weren't checked, and we found no measured spectrum of a film like these or of a defect.", "series": "O K edges: oxygen vacancies in amorphous In–Zn oxide (In:Zn = 1:1)", "cell": {"name": "cell 6, site 116", "atoms_with_no_defect": "In36 Zn36 O90", "side_Å": 12.78, "film's_density_g/cm³": 6.32}, "charge": "0", "metals_about_the_vacant_site_in_the_perfect_film": "In2Zn2", "atoms_within_4_Å_of_the_defect_or_described_below,_by_their_numbers_in_this_cell,_xyz_in_Å": "the vacant site: 0.00 0.00 0.00; In 14: -1.26 0.00 0.54; Zn 48: 1.48 0.81 0.05; O 77: -1.89 0.18 -1.47; In 20: 0.93 -2.26 0.96; O 87: 0.75 2.27 1.14; Zn 64: -0.37 1.02 -2.43; O 151: 1.70 0.80 -1.93; O 110: 0.52 -0.98 2.61; O 81: -0.82 -2.73 -0.26; Zn 47: -1.52 -1.79 -1.85; O 150: -1.80 0.84 2.39; O 116: 2.17 -2.12 -0.74; Zn 44: 0.13 1.27 2.86; O 141: -0.18 -1.06 -3.01; O 124: 3.09 0.13 0.97; O 91: -3.10 -1.12 0.84; O 117: -0.26 2.94 -1.86; In 26: 1.87 -1.22 -2.79; In 10: -0.30 3.84 0.10", "about_this_form": ["In r²SCAN this form's highest filled level lies over the conduction edge or within 0.3 eV of it, so in a larger cell the band may take its electrons."], "O": "atom 91", "is": "the most changed O within 4 Å", "neighbours_(and_how_many_O_each_metal_has)": "Zn at 2.04 Å (5 O), In at 2.11 Å (6 O), In at 2.18 Å (3 O), In at 2.23 Å (6 O)", "from_the_defect_Å": 3.4, "in_the_perfect_film": "In at 2.09 Å (5 O), Zn at 2.11 Å (5 O), In at 2.12 Å (5 O), In at 2.19 Å (6 O)", "moved_from_there_Å": 0.15, "initial-state_shift_in_r²SCAN_eV": 0.07, "of_which_the_change_from_the_perfect_film_eV": -0.19, "absorption_in_the_perfect_film": {"cross-section_in_Mb_at_every_0.5_eV_from_528_eV": {"r²SCAN, whole hole": "0.00 0.00 0.00 0.00 0.00 0.01 0.05 0.13 0.26 0.44 0.67 0.85 0.99 1.09 1.04 0.91 0.78 0.73 0.76 0.70 0.61 0.58 0.61 0.65 0.64 0.56 0.51 0.48 0.45 0.41 0.38 0.37 0.36 0.33 0.29 0.26 0.28 0.30 0.30 0.29 0.31", "r²SCAN, half a hole": "0.00 0.00 0.00 0.00 0.01 0.04 0.09 0.17 0.29 0.47 0.65 0.81 1.00 1.12 1.10 0.96 0.88 0.94 0.95 0.83 0.75 0.74 0.81 0.85 0.80 0.71 0.67 0.62 0.56 0.51 0.49 0.48 0.45 0.39 0.33 0.32 0.35 0.34 0.33 0.33 0.36", "LAK, whole hole": "0.00 0.00 0.00 0.00 0.00 0.02 0.06 0.15 0.27 0.43 0.65 0.83 0.99 1.08 1.01 0.86 0.74 0.71 0.74 0.68 0.57 0.55 0.58 0.61 0.61 0.55 0.50 0.47 0.44 0.40 0.38 0.37 0.36 0.33 0.29 0.27 0.27 0.29 0.29 0.28 0.31"}, "peaks_in_eV_(and_Mb)": {"r²SCAN, whole hole": "534.6 (1.09), 539.6 (0.66)", "r²SCAN, half a hole": "534.6 (1.13), 536.8 (0.97), 539.5 (0.85)", "LAK, whole hole": "534.5 (1.08), 537.0 (0.74), 539.7 (0.62)"}, "edge_eV": {"r²SCAN, whole hole": 531.97, "r²SCAN, half a hole": 531.88, "LAK, whole hole": 531.94}, "mean_energy_eV": {"r²SCAN, whole hole": 538.34, "r²SCAN, half a hole": 538.55, "LAK, whole hole": 538.33}}, "absorption_with_the_defect": {"cross-section_in_Mb_at_every_0.5_eV_from_528_eV": {"r²SCAN, whole hole": "0.00 0.00 0.00 0.00 0.01 0.03 0.08 0.19 0.33 0.55 0.83 1.05 1.09 0.96 0.78 0.63 0.56 0.55 0.61 0.68 0.67 0.67 0.72 0.69 0.61 0.52 0.47 0.47 0.47 0.44 0.43 0.44 0.42 0.38 0.34 0.35 0.36 0.34 0.33 0.33 0.36", "r²SCAN, half a hole": "0.00 0.00 0.00 0.01 0.03 0.07 0.14 0.24 0.39 0.61 0.87 1.08 1.14 1.06 0.88 0.73 0.65 0.69 0.76 0.75 0.76 0.86 0.89 0.84 0.74 0.63 0.62 0.61 0.57 0.55 0.56 0.54 0.50 0.44 0.43 0.43 0.40 0.39 0.38 0.41 0.43", "LAK, whole hole": "0.00 0.00 0.00 0.00 0.01 0.04 0.09 0.20 0.33 0.53 0.82 1.05 1.07 0.93 0.75 0.61 0.54 0.53 0.59 0.64 0.62 0.63 0.68 0.65 0.59 0.50 0.45 0.46 0.46 0.43 0.42 0.44 0.42 0.38 0.35 0.36 0.36 0.34 0.33 0.33 0.36"}, "peaks_in_eV_(and_Mb)": {"r²SCAN, whole hole": "533.8 (1.10), 539.1 (0.72)", "r²SCAN, half a hole": "533.9 (1.15), 538.9 (0.89)", "LAK, whole hole": "533.8 (1.09), 539.1 (0.68)"}, "edge_eV": {"r²SCAN, whole hole": 531.73, "r²SCAN, half a hole": 531.56, "LAK, whole hole": 531.72}, "mean_energy_eV": {"r²SCAN, whole hole": 538.51, "r²SCAN, half a hole": 538.63, "LAK, whole hole": 538.53}}, "change_from_the_perfect_film_eV": {"edge": {"r²SCAN, whole hole": -0.23, "r²SCAN, half a hole": -0.32, "LAK, whole hole": -0.22}, "mean energy": {"r²SCAN, whole hole": 0.17, "r²SCAN, half a hole": 0.08, "LAK, whole hole": 0.2}}, "run_times": ["r²SCAN ground state, with core levels and field gradients, in VASP, 2 runs (161 to 162 atoms): 435 to 517 s each on 16 vCPUs (Intel Xeon).", "r²SCAN single point with a core hole, and its absorption at that density, in VASP, 2 runs (161 to 162 atoms): 2,034 to 2,263 s each on 16 vCPUs (AMD EPYC).", "r²SCAN single point with half a core hole, and its absorption at that density, in VASP, 2 runs (161 to 162 atoms): 1,745 to 4,225 s each on 16 vCPUs (Intel Xeon).", "LAK single point with a core hole, and its absorption at that density, in VASP, 2 runs (161 to 162 atoms): 1,909 to 2,015 s each on 16 vCPUs (Intel Xeon).", "LAK ground state, with core levels and field gradients, in VASP, 2 runs (161 to 162 atoms): 677 to 810 s each on 16 vCPUs (Intel Xeon)."]}